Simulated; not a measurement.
{"formula": "AuZn5Ga2", "space_group": "Cm", "property": "plasma frequency and Fermi velocity", "method": {"name": "r²SCAN", "program": "The DFT code and BoltzTraP2 26.3.1", "known_error": "In our tests on 28 metals, its plasma frequencies missed the measured ones by 13% in the median and were mostly too high, most of all in the magnets Fe and FeSn, at 1.7 and 2.6 times the measured."}, "notes": ["BoltzTraP2 interpolated the bands from 1256 irreducible k-points. The sums over the Fermi surface are at 300 K, without spin–orbit coupling. The plasma frequency is Drude's, unscreened. All electrons are taken to have one mean free path λ, which isn't calculated. Correlations that make electrons heavier are left out."], "structure": {"cell": {"a": 6.354, "b": 8.922, "c": 5.081, "beta": 111.56}, "sites": [["Au", "2a", 0, 0, 0], ["Zn", "2a", 0.1391, 0, 0.5616], ["Zn", "2a", 0.6024, 0, 0.5381], ["Zn", "2a", 0.5597, 0, 0.0248], ["Zn", "4b", 0.0676, 0.2509, 0.275], ["Ga", "4b", 0.4498, 0.2478, 0.7223]], "relaxed_in": "r²SCAN", "starting_structure": "a calculated one from the Alexandria database"}, "values": {"plasma_frequency_eV": 6.93, "rms_fermi_velocity_1e5_m_per_s": 10.6, "resistivity_times_mean_free_path_1e-16_ohm_m2": 11.6, "lowest_plasma_frequency_eV": 5.73, "highest_plasma_frequency_eV": 8.35, "resistivity_times_mean_free_path_along_best_axis_1e-16_ohm_m2": 8.53, "resistivity_times_mean_free_path_along_worst_axis_1e-16_ohm_m2": 16.0}, "ground_state": {"method": "r²SCAN", "program": "dft", "energy_above_hull_meV_per_atom": 69, "magnetic_order": "none"}, "notes_on_the_results": {"notes": ["The plasma frequency is 8.35 eV along b, 6.46 at 9° from a and 5.73 at 9° from the normal to the ab plane, with a root mean square of 6.93. On their own k-mesh, these sums have 0.27 states per eV and atom at the Fermi level.", "The resistivity times λ is 8.53 × 10⁻¹⁶ Ω m² along b, 12.7 at 9° from the normal to the bc plane and 16.0 at 9° from c, with a harmonic mean of 11.6."]}, "run_times": {"this_property": ["r²SCAN single point with band energies, 5 runs (8 atoms, 360 k-points): from 13 s (bands at 172 k-points) to 33 s (bands at 1,256 k-points) on 16 vCPUs, summing to 1.9 min.", "BoltzTraP2, band interpolation and Boltzmann transport, 3 runs (8 atoms): from 12 s (4 bands, 172 irreducible k-points) to 16 s (5 bands, 1,256 irreducible k-points) on 4 vCPUs (AMD EPYC), summing to 40 s.", "Together these used 34 vCPU-minutes."]}}